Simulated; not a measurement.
{"fragment": "C2H5", "formula": "C2H5", "covered_by": "CO*, 10 in the cell, or 9.8 a nm²", "face": "Ru(0001)", "about": "Part of a network of reactions for the thermal atomic layer deposition of Ru on itself. The slab was cut from the crystal at rev-vdW-DF2's lattice (a = 2.711, c = 4.276 Å), and is 6.4 Å thick, with its lowest 50% of atoms held. In rev-vdW-DF2's tests of this slab with Cl, CO and an adatom, a finer k-mesh than the energies' moved an energy of adsorption by up to 0.01 eV (0.5%), a wider cell (where the site was the same) by 0.01 eV (0.6%), and more held layers by 0.07 eV (3.3%), where the percentages are of those energies' mean size.", "method": "Plane-wave PAW DFT in our DFT code. rev-vdW-DF2 made the structures and vibrations, from starts that learned potentials proposed, and r²SCAN+rVV10, optB88-vdW and RPBE are single points on those structures. optB88-vdW is close kin to rev-vdW-DF2, so their agreement shows little. RPBE has no dispersion, so it binds large fragments too weakly, to the slab and to each other. A star marks what is adsorbed. Energies are electronic, with no zero-point energy unless they say so. PET-MAD ran with D3 dispersion. The slab is Ru64, with its lowest 32 atoms held, in a cell of 1.02 nm² by 22.5 Å, with a dipole correction. Its k-mesh is 2×2 shifted for structures and 3×3 shifted for energies, which are extrapolated from a Gaussian smearing of 0.2 eV. Each energy had a search for lower electronic states. rev-vdW-DF2's also tested for a magnet, and the other methods have spin only where it found one. In a bond or a structure the slab's atoms are marked (s) and the layer's (l), and z is from the slab's highest atom under the layer alone. Atoms count as bonded within 1.22 times the sum of their covalent radii plus 0.1 Å, and hollows of different stacking aren't told apart. Wavenumbers are with the slab held still, so by the reduced mass the stretch of a bond to one of its atoms is too low, by up to about half where that atom is much the lighter. The layer is held still too, so the stretch of a heavy atom's bond to one of its light atoms can be several times too low. The layer's copies are spectators, and whatever the equation names is added to them. Every structure has that same count, which stay whole on the slab but are arranged anew, and its energy is taken against the layer alone, as its own search arranged it, which needn't be the lowest way. What is added can squeeze the spectators into the rest of a small cell, which can cost more than on a wide face at this coverage. Only a metal atom that is added, bare or in a complex, may bond to spectators, and not if one of its ligands is their like. Any other bond to one counts as another species, and so as another step. Whether such a layer would form, or last at a process's temperature, isn't tested here.", "the_layer_alone_in_rev-vdW-DF2": {"copies_by_their_bonds": {"C to 3 Ru": 7, "C to 1 Ru": 3}}, "known_errors": ["Against 9 binding energies of H, O and small molecules on Ru, Rh and Ir, derived from measurements, the mean absolute error was 0.33 eV (29% of the mean size) in rev-vdW-DF2, 0.49 (43%) in r²SCAN+rVV10, 0.33 (29%) in optB88-vdW and 0.29 (25%) in RPBE. In rev-vdW-DF2, all of them were too strong. RPBE's error is mostly that of NH₃ and two alkanes, which it binds too weakly or not at all. In rev-vdW-DF2, 7 differences between them of over 0.2 eV (0.61 on average) were 25% off, and 100% had the right sign. So rev-vdW-DF2 missed our pass mark (0.2 eV and 25%, with differences under 50% off and 85% right in sign). Trends between faces are barely tested. No measured case had a halogen, a precursor or a large ligand, or was on Mo or a compound.", "That check is of clean faces. Among spectators only two values were checked, water's binding among O on Ru and CO's barrier to burning among O on Rh (with 0.44 of a layer, against the measured 0.5), and the mean absolute error was 0.18 eV (20% of the mean size) in rev-vdW-DF2, 0.33 (37%) in r²SCAN+rVV10, 0.18 (21%) in optB88-vdW and 0.27 (30%) in RPBE. These are too few for a pass.", "A lower arrangement may exist. A fragment that is no step's reactant has seldom had such a start.", "Of 161 random states and tops on covered faces, a search twice as long from another seed found one lower by over 0.1 eV for 29 (18%), by 1.12 eV at most, and only a higher one for 25. It found one for 1 of the 2 that had none.", "In 14 random cases with no spin in the narrower cells, VASP's r²SCAN+rVV10 gave the saddles' heights over their two ends within 0.008 eV of this program's on average (1.0% of their mean size), and 0.04 eV at worst."], "search": "The learned potential PET-MAD relaxed 72 starts, and then 32 changes to the lowest. Some were set aside, as it bonded to a spectator (19 starts). Another learned potential relaxed the lowest again. DFT relaxed 5 of the proposed structures.", "reaction": "2 CH4(g) → C2H5* + 1.5 H2(g)", "its_energy_eV": {"covered": {"rev-vdW-DF2": 0.95, "r²SCAN+rVV10": 0.92, "optB88-vdW": 1.01, "RPBE": 2.5, "range": "1.58 eV, 117% of their mean size (0.09 eV without RPBE)", "signs": "agree"}, "clean": {"rev-vdW-DF2": 0.74, "r²SCAN+rVV10": 0.72, "optB88-vdW": 0.82, "RPBE": 1.64}}, "rise_from_the_clean_face_eV": {"rev-vdW-DF2": 0.21, "r²SCAN+rVV10": 0.2, "optB88-vdW": 0.19, "RPBE": 0.86, "range": "0.67 eV, 184% of their mean size (0.02 eV without RPBE)", "signs": "agree"}, "in_rev-vdW-DF2": {"bonded": "C to 2 Ru; H to 1 Ru (×2)", "bonded_on_the_clean_face": "C to 3 Ru; H to 1 Ru (×2)", "bonds_to_the_slab_Å": {"C1–Ru(s)": [2.18, 2.38], "H3–Ru(s)": [1.94], "H7–Ru(s)": [1.99]}, "own_bonds_Å": {"C1–H2": 1.1, "C1–H3": 1.15, "C1–C4": 1.52, "C4–H5": 1.1, "C4–H6": 1.09, "C4–H7": 1.14}, "bader_charge_e": -0.05, "bader_charges_e": {"C1": -0.24, "H2": 0.08, "H3": -0.01, "C4": 0.0, "H5": 0.09, "H6": 0.09, "H7": -0.06}, "work_function_eV": {"the_layer_alone": 6.91, "with_it": 6.53}, "wavenumbers_cm-1": "141 233 242 282 338 403 575 871 961 981 1083 1158 1304 1386 1399 1456 2450 2542 2958 2976 3070", "to_the_nearest_spectators_Å": ["H3–C(l) 2.45", "H6–O(l) 2.62", "H3–C(l) 2.70"], "structure_Å": "C1 0.00 0.00 1.84; H2 0.49 -0.75 2.49; H3 -1.06 -0.46 1.83; C4 -0.07 1.36 2.51; H5 -0.92 1.43 3.20; H6 0.86 1.60 3.04; H7 -0.26 2.27 1.84; Ru(s) -1.40 -0.21 -0.07; Ru(s) 1.20 -0.19 0.03; Ru(s) -0.10 2.13 -0.13; C(l) -3.16 0.76 1.48; O(l) 2.48 3.64 2.70; C(l) -2.79 -2.53 1.83"}, "run_times": ["a search for a fragment's layers with the learned potential PET-MAD (104 atoms): 2,716 s on 16 vCPUs (AMD EPYC).", "anneals by molecular dynamics, and relaxations with a learned potential, and not DFT (84 atoms): 67 s on one shared H100.", "relaxations with a learned potential, and not DFT, 2 runs (84 to 91 atoms): 1 to 2 s each on one shared H100.", "rev-vdW-DF2 relaxation of a slab in our DFT code, 9 runs (84 to 91 atoms): 60 to 297 s each on 16 vCPUs (AMD EPYC, Intel Xeon).", "rev-vdW-DF2 single point on a slab in our DFT code, with a search for lower electronic states, 3 runs (84 to 91 atoms): 22 to 490 s each on 16 vCPUs (AMD EPYC, Intel Xeon).", "a search for a fragment's poses with the learned potential PET-MAD (71 atoms): 97 s on 16 vCPUs (AMD EPYC).", "a search for a fragment's poses among spectators with the learned potential PET-MAD (91 atoms): 273 s on 16 vCPUs (AMD EPYC).", "r²SCAN+rVV10 single point on a slab in our DFT code, with a search for lower electronic states, 2 runs (84 to 91 atoms): 137 to 262 s each on 16 vCPUs (AMD EPYC, Intel Xeon).", "optB88-vdW single point on a slab in our DFT code, with a search for lower electronic states, 2 runs (84 to 91 atoms): 42 to 74 s each on 16 vCPUs (AMD EPYC).", "RPBE single point on a slab in our DFT code, with a search for lower electronic states, 2 runs (84 to 91 atoms): 32 to 50 s each on 16 vCPUs (AMD EPYC, Intel Xeon).", "rev-vdW-DF2 force constants of an adsorbate by finite differences in our DFT code, 2 runs (91 atoms): 370 to 892 s each on 16 vCPUs (AMD EPYC)."]}